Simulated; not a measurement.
{"title": "A matched pair for the selective deposition of Mo: MoO₂Cl₂, with SiMe₂(NMe₂)₂ as the inhibitor, on oxidised W and on HfO₂", "precursor": "MoO₂Cl₂ [dichlorodioxomolybdenum]", "inhibitor": "SiMe₂(NMe₂)₂ [bis(dimethylamino)dimethylsilane]", "co-reactant": "H₂ [hydrogen]", "series": ["Selective deposition: MoO₂Cl₂ [dichlorodioxomolybdenum], after SiMe₂(NMe₂)₂ [bis(dimethylamino)dimethylsilane], on two surfaces. The first is each member in turn, and the second is amorphous HfO₂ with 6.7 OH per nm²", "Selective deposition: MoO₂Cl₂ [dichlorodioxomolybdenum], after each inhibitor, on two surfaces. The first is amorphous WO₃ with 4.1 OH per nm² (a model of tungsten's native oxide), and the second is amorphous HfO₂ with 6.7 OH per nm²"], "method": "Plane-wave PAW DFT, on periodic slabs. Learned potentials quenched any glass and proposed the poses and paths, and r²SCAN+rVV10 refined the lowest, so it gives the structures, bond lengths and charges. The other functionals' energies are single points on those structures, with hybrids only where the slab has a gap. A lower pose or path may exist, and only a few sorts of first reaction were searched. On a layer those were up to three sorts at what is left of the surface, and one attack on the inhibitor.", "known_errors": "Such calculations failed our test of whether they predict a measured selectivity. A kinetic rule, which we fixed beforehand, turned their energies into a call of growth on one surface, on the other, or with no selectivity. It was right for 22 of 50 published cases (44%), where always saying “no selectivity” is right for 25. Of the 25 selective cases it got 6 and had 3 backwards, and it called 9 of the other 25 selective. Where all the functionals agreed it was right for 19 of 38. On 24 further cases it got 11, as does that same guess. This tests the slabs, the energies and that rule together, and says nothing of any one energy's accuracy. The simpler comparisons of rates that are given here weren't tested themselves, and neither they nor the methods' agreement should be read as a forecast of whether or where a film grows. Each surface is one small, ideal patch, which is taken to stay as it is. A rate is that of the most reactive site that was found, however scarce, so a face with few such sites can seem as reactive as one with many. Steps, grain boundaries, dirt, later reactions, the precursor's decomposition in the gas and the growth of nuclei are left out, so a ratio of first steps' rates isn't a film's selectivity. This method's transition states missed our check against measurements: r²SCAN+rVV10 put 18 of 19, mostly of small molecules on silicon and metals, lower against the gas than experiments do, and was off by 0.38 eV on average (76% of their mean size, or 3.7 decades in a rate at 250 °C), and rev-vdW-DF2 by 0.30 eV (59%). A second check judged r²SCAN+rVV10's mean errors by pass marks that we fixed beforehand. Its measurements are mostly of small molecules, and its desorptions mostly of weakly bound ones, near 200 K. The 55 free-energy barriers to desorption from metals were 22% off, mostly too high, which passes, but is no better than guessing one value for all (rev-vdW-DF2 was 30% off, mostly too low, and misses). Without Au and Ag r²SCAN+rVV10's error is 32%, which would miss. The 31 on bare oxides and graphite were 18% off, which passes (rev-vdW-DF2 was 29% off, and misses). The 20 prefactors of desorption were 1.5 decades off, mostly too high, which only just passes, but is no better than guessing one value for all. The 16 free-energy barriers to a first reaction on metals were 26% off, mostly too low, which misses (rev-vdW-DF2 was 26% off, mostly too low, and misses). The 14 free-energy barriers to a layer's decomposition on metals were 51% off, mostly too high, which misses, and is no better than guessing one value for all (rev-vdW-DF2 was 50% off, and misses). The worst was four times too high, in a perfect layer that left its fragments no free site, and 3 more layers gave no value. The 10 chances that a precursor reacts at a collision were 4.2 decades off, too high in 8, which misses, and is no better than guessing one value for all (rev-vdW-DF2 was 4.0 decades off, too high in 8, and misses). About half of those references are our estimates from the dose that saturates a face, whereas the calculation is for its best site. The 12 chances that H₂ or CH₄ reacts at a collision with a metal were 1.6 decades off, too high in 12, which passes (rev-vdW-DF2 was 1.0 decades off, too high in 10, and passes). The 43 full layers' densities were 27% off, which misses. On metals the outcome was right for 42 of 43 molecules that react on heating, and 18 of 27 that leave whole, which misses. Another 5 of its slowest cases hadn't ended. No rate was checked for a precursor of Mo, Ru or Hf, on a native oxide, or for any precursor on a layer.", "definitions": "Energies are electronic ones, in eV, with no zero-point term. A binding energy, a top and a reaction energy count from the surface and the molecule apart, and are negative where they lie lower. A reaction's top is its highest saddle, or what stands in for one, and its products may lie higher still. Its barrier is that top above the whole molecule's bound state, as it's given. No barrier was searched between that state and the gas or a path's start, so the desorption barrier is taken as the binding's size. A reaction's values are those of the site where its path was followed, and its product may lie lower at another. A table of the fastest reaction's rates takes each method's own fastest at each temperature. But on a layer each reaction's way in from the gas was followed too, and gives the top where it's the harder step. A layer's loss counts from the intact layer, with any co-reactant apart. It's that of one of the better-held molecules, so a weaker one may go sooner, and the last ones later. A method that has no value for it is given r²SCAN+rVV10's in the fates. Those and the uptakes are a freshly dosed layer's, before any co-reactant. A star marks what is bound to the surface, and ·H a molecule or ligand that has taken up a hydrogen.", "rates": {"about": "Rates are by transition-state theory, from each named method's energies on r²SCAN+rVV10's structures, with a value for each temperature. The spread is the range of the methods' logarithms. rev-vdW-DF2 and optB88-vdW are close kin, so their agreement shows little. Gases are ideal, with their translation, rigid rotation, symmetry number and spin. Calculated vibrations are r²SCAN+rVV10's harmonic ones, of the whole molecule and of the surface's light atoms that it engages. A small imaginary one counts as real, and any under 50 cm⁻¹ is raised to that. Vibrations from the clean face are r²SCAN+rVV10's harmonic ones for the same sort of state without the inhibitor, so they leave out any entropy that crowding takes. Estimated vibrations come from a rule of ours, which turns a gas's rigid motions into soft vibrations and is fitted to calculated ones, so their prefactors are only typical ones. On 919 calculated states, most of them outside that fit, it misses the free energy's thermal part by 12% on average (about 13-fold in a rate at 280 °C), and by far more with bulky ligands, so it's shifted to match a like calculated state where there is one. Every site is taken to cover 0.2 nm², to match the calculated one, to ignore its neighbours and to trap each molecule that strikes it while it's empty. Desorption follows from that by detailed balance. “At once” marks a constant over kT/h, about 10¹³ s⁻¹, where this theory fails and no spread is given. A reaction's rate is how fast an unreacted site is converted for good, if that were its only reaction. A product can fall back until its by-product leaves, or until a further step uses it up, which is assumed to take a second. Only the time that a site spends unreacted is counted, so a rate can exceed that step's. A layer's group that leaves as a molecule counts as lost only once it's in the gas. The rate includes the wait for a molecule, so it can't exceed the collisions, and methods that all reach that limit may still differ on the barrier. Tunnelling, other conformers and a weakly bound molecule's free gliding are left out, so the spread isn't the whole error. These are single steps on an ideal face, and not rates of growth.", "celsius": [250, 400, 550], "pressures_Pa": {"precursor": 10, "inhibitor": 100, "co-reactant": 100}}, "surfaces": {"oxidised W": {"is": "amorphous WO₃ with 4.1 OH per nm² (a model of tungsten's native oxide)", "note": "This is one patch of 1.5 nm² of one glass, whose sites differ from each other and from other patches'. All of its W is W(VI), where a real native oxide has lower oxides and the metal beneath it, which can take or give electrons.", "slab's_band_edges_from_the_vacuum_eV": {"r²SCAN+rVV10": {"highest_filled": -8.19, "lowest_empty": -5.36}, "HSE06-D3(BJ)": {"highest_filled": -8.97, "lowest_empty": -5.14}}}, "HfO₂": {"is": "amorphous HfO₂ with 6.7 OH per nm²", "note": "This is one patch of 1.2 nm² of one glass, whose sites differ from each other and from other patches'.", "slab's_band_edges_from_the_vacuum_eV": {"r²SCAN+rVV10": {"highest_filled": -5.69, "lowest_empty": -1.4}, "HSE06-D3(BJ)": {"highest_filled": -6.39, "lowest_empty": -1.07}}}}, "precursor_on_the_clean_surfaces": {"oxidised W": {"cell": "1.46 nm², 105 atoms before the gas, 1×1 k-points and 540 eV", "doubts": ["Some of these results are doubtful; see the notes after them."], "whole_molecule": {"held_by": "1 bond between its Mo and the face's O and 2 hydrogen bonds between its Cl and the face's H", "shortest_distances_Å": {"its Mo to the face's O": 2.43, "its Cl to the face's H": 2.55}, "bader_charge_of_the_bound_molecule_e": 0.0, "binding_energy_eV": {"r²SCAN+rVV10": -0.76, "rev-vdW-DF2": -0.54, "optB88-vdW": -0.76, "HSE06-D3(BJ)": -0.87, "ωB97M-V": -0.83, "spread": "0.33 eV (43%)"}, "vibrations": "calculated", "desorption": {"log10_prefactor_per_second_at_400_C": 16.7, "log10_rate_constant_per_second": {"r²SCAN+rVV10": [10.7, 12.1, 12.9], "rev-vdW-DF2": [12.8, "at once", "at once"], "optB88-vdW": [10.7, 12.1, 12.9], "HSE06-D3(BJ)": [9.6, 11.2, 12.2], "ωB97M-V": [10.0, 11.6, 12.5], "spread": [3.2, null, null]}}}, "fastest_reaction_by_r²SCAN+rVV10_at_400_C": {"equation": "O–H* + MoO₂Cl₂ → O–MoO₂Cl* + HCl", "doubts": ["Some of these results are doubtful; see the notes after them."], "sort": "exchange of its Cl with the face's O–H", "lengths_at_its_top_Å": {"O–H, parting": 1.25, "O–H, forming": 1.17, "O–Mo, forming": 2.28}, "reaction_energy_with_the_by_product_in_the_gas_eV": {"r²SCAN+rVV10": 0.01, "rev-vdW-DF2": 0.1, "optB88-vdW": -0.04, "HSE06-D3(BJ)": -0.15, "ωB97M-V": -0.04, "spread": "0.25 eV"}, "the_same_with_the_product_settled_to_a_lower_form_which_the_rates_do_not_use_eV": {"r²SCAN+rVV10": -0.16, "rev-vdW-DF2": -0.02, "optB88-vdW": -0.15, "HSE06-D3(BJ)": -0.28, "ωB97M-V": -0.26, "spread": "0.26 eV (162%)"}, "desorption_barrier_of_the_by_product_eV": {"r²SCAN+rVV10": 0.44, "rev-vdW-DF2": 0.37, "optB88-vdW": 0.43, "HSE06-D3(BJ)": 0.39, "ωB97M-V": 0.36, "spread": "0.08 eV (18%)"}, "vibrations": "calculated", "log10_prefactor_per_second_at_400_C": 12.0, "notes_on_the_results": {"doubts": ["Its top is that of an earlier step, on the one way that DFT traced back from its path's start, and another way might be lower."]}}, "other_reactions": [{"equation": "O–H* + MoO₂Cl₂ → O–MoOCl₂(OH)*", "r²SCAN+rVV10": {"reaction_energy_eV": -0.85}, "notes_on_the_results": {"doubts": ["At 400 °C its product mostly falls back."]}}, {"equation": "MoO₂Cl₂ → MoO₂Cl* + Cl*", "doubts": ["Some of these results are doubtful; see the notes after them."], "r²SCAN+rVV10": {"reaction_energy_eV": -0.58}, "notes_on_the_results": {"doubts": ["At 400 °C its product mostly falls back.", "Its saddle is very loose, or another motion's."]}}], "notes_on_the_results": {"doubts": ["D3's coefficients for W switch near these structures, by a step of about 0.13 eV for each such atom, so HSE06-D3(BJ)'s values are less sure."]}}, "HfO₂": {"doubts": ["Some of these results are doubtful; see the notes after them."], "whole_molecule": {"held_by": "2 bonds between its Mo and the face's O, 1 bond between its O and the face's Hf, 1 hydrogen bond between its Cl and the face's H and 1 hydrogen bond between its O and the face's H", "shortest_distances_Å": {"its Mo to the face's O": 2.07, "its O to the face's Hf": 2.21, "its Cl to the face's H": 2.14}, "its_most_stretched_bond": "Mo–Cl, by 9%", "bader_charge_of_the_bound_molecule_e": -0.22, "binding_energy_eV": {"r²SCAN+rVV10": -1.92, "rev-vdW-DF2": -1.5, "optB88-vdW": -1.7, "HSE06-D3(BJ)": -1.88, "ωB97M-V": -1.86, "spread": "0.42 eV (22%)"}, "vibrations": "calculated", "desorption": {"log10_prefactor_per_second_at_400_C": 18.1, "log10_rate_constant_per_second": {"r²SCAN+rVV10": [0.8, 4.7, 7.1], "rev-vdW-DF2": [4.8, 7.8, 9.7], "optB88-vdW": [3.0, 6.4, 8.5], "HSE06-D3(BJ)": [1.3, 5.0, 7.4], "ωB97M-V": [1.4, 5.1, 7.5], "spread": [4.0, 3.1, 2.6]}}}, "fastest_reaction_by_r²SCAN+rVV10_at_400_C": {"equation": "O–H* + MoO₂Cl₂ → O–MoO₂Cl* + HCl", "doubts": ["Some of these results are doubtful; see the notes after them."], "sort": "exchange of its Cl with the face's O–H", "lengths_at_its_top_Å": {"O–H, parting": 1.37, "H–Cl, forming": 1.44, "Mo–O, forming": 1.89}, "reaction_energy_with_the_by_product_in_the_gas_eV": {"r²SCAN+rVV10": -1.02, "rev-vdW-DF2": -0.77, "optB88-vdW": -0.89, "HSE06-D3(BJ)": -1.1, "ωB97M-V": -1.01, "spread": "0.33 eV (32%)"}, "the_same_with_the_product_settled_to_a_lower_form_which_the_rates_do_not_use_eV": {"r²SCAN+rVV10": -1.22, "rev-vdW-DF2": -0.93, "optB88-vdW": -1.05, "HSE06-D3(BJ)": -1.31, "ωB97M-V": -1.21, "spread": "0.38 eV (31%)"}, "desorption_barrier_of_the_by_product_eV": {"r²SCAN+rVV10": 0.36, "rev-vdW-DF2": 0.33, "optB88-vdW": 0.36, "HSE06-D3(BJ)": 0.38, "ωB97M-V": 0.28, "spread": "0.10 eV (28%)"}, "vibrations": "calculated", "log10_prefactor_per_second_at_400_C": 12.4, "notes_on_the_results": {"doubts": ["An approximate top stands in for its transition state, so its rate is rough.", "Its top is a saddle that a separate search of ours found, and wasn't converged again here."]}}, "other_reactions": [{"equation": "MoO₂Cl₂ → MoO₂Cl* + Cl*", "doubts": ["Some of these results are doubtful; see the notes after them."], "r²SCAN+rVV10": {"reaction_energy_eV": -1.87}, "notes_on_the_results": {"doubts": ["At 400 °C its product mostly falls back.", "One of its bonds parts where no saddle was located, so its saddle is that of another stage.", "Its saddle is very loose, or another motion's."]}}, {"equation": "O–H* + MoO₂Cl₂ → O–MoOCl₂(OH)*", "doubts": ["Some of these results are doubtful; see the notes after them."], "r²SCAN+rVV10": {"reaction_energy_eV": -1.96}, "notes_on_the_results": {"doubts": ["At 400 °C its product mostly falls back.", "Its reaction energy is that of a lower form of the product, to which no way was calculated."]}}], "notes_on_the_results": {"doubts": ["D3's coefficients for Mo switch near these structures, by a step of about 0.09 eV for each such atom, so HSE06-D3(BJ)'s values are less sure."]}}}, "inhibitor_on_the_clean_surfaces": {"oxidised W": {"cell": "1.46 nm², 105 atoms before the gas, 1×1 k-points and 540 eV", "doubts": ["Some of these results are doubtful; see the notes after them."], "whole_molecule": {"held_by": "2 bonds between its N and the face's W", "shortest_distances_Å": {"its N to the face's W": 2.34}, "its_most_stretched_bond": "Si–N, by 5%", "bader_charge_of_the_bound_molecule_e": 0.31, "binding_energy_eV": {"r²SCAN+rVV10": -1.28, "rev-vdW-DF2": -1.08, "optB88-vdW": -1.4, "HSE06-D3(BJ)": -0.99, "ωB97M-V": -1.29, "spread": "0.41 eV (32%)"}, "vibrations": "calculated", "desorption": {"log10_prefactor_per_second_at_400_C": 20.9, "log10_rate_constant_per_second": {"r²SCAN+rVV10": [10.6, 12.9, "at once"], "rev-vdW-DF2": [12.5, "at once", "at once"], "optB88-vdW": [9.4, 12.0, "at once"], "HSE06-D3(BJ)": ["at once", "at once", "at once"], "ωB97M-V": [10.5, 12.8, "at once"]}}}, "fastest_reaction_by_r²SCAN+rVV10_at_400_C": {"equation": "O–H* + SiMe₂(NMe₂)₂ → O–SiMe₂(NMe₂)* + HNMe₂, with further changes of bonds", "doubts": ["Some of these results are doubtful; see the notes after them."], "sort": "exchange of its NMe₂ with the face's O–H", "lengths_at_its_top_Å": {"O–H, parting": 1.54, "H–N, forming": 1.07, "Si–O, forming": 2.89}, "reaction_energy_with_the_by_product_in_the_gas_eV": {"r²SCAN+rVV10": -1.66, "rev-vdW-DF2": -1.57, "optB88-vdW": -1.78, "HSE06-D3(BJ)": -1.78, "spread": "0.21 eV (13%)"}, "desorption_barrier_of_the_by_product_eV": {"r²SCAN+rVV10": 0.5, "rev-vdW-DF2": 0.44, "optB88-vdW": 0.6, "HSE06-D3(BJ)": 0.53, "spread": "0.16 eV (32%)"}, "vibrations": "calculated", "notes_on_the_results": {"doubts": ["Another proposed path, which might be lower, came to nothing in DFT.", "Its saddle is very loose, or another motion's.", "Bonds other than its own changed too, and the energies include that."]}}, "other_reactions": [{"equation": "SiMe₂(NMe₂)₂ → SiMe₂(NMe₂)* + NMe₂*", "r²SCAN+rVV10": {"reaction_energy_eV": -1.65}, "notes_on_the_results": {"doubts": ["At 400 °C its product mostly falls back."]}}], "notes_on_the_results": {"doubts": ["D3's coefficients for W switch near these structures, by a step of about 0.13 eV for each such atom, so HSE06-D3(BJ)'s values are less sure."]}}, "HfO₂": {"whole_molecule": {"held_by": "1 bond between its N and the face's Hf", "shortest_distances_Å": {"its N to the face's Hf": 2.64}, "its_most_stretched_bond": "Si–N, by 5%", "bader_charge_of_the_bound_molecule_e": 0.03, "binding_energy_eV": {"r²SCAN+rVV10": -1.23, "rev-vdW-DF2": -0.95, "optB88-vdW": -1.27, "HSE06-D3(BJ)": -1.35, "ωB97M-V": -1.39, "spread": "0.44 eV (36%)"}, "vibrations": "calculated", "desorption": {"log10_prefactor_per_second_at_400_C": 19.6, "log10_rate_constant_per_second": {"r²SCAN+rVV10": [9.3, 11.6, 13.1], "rev-vdW-DF2": [12.0, "at once", "at once"], "optB88-vdW": [9.0, 11.4, 12.9], "HSE06-D3(BJ)": [8.1, 10.7, 12.3], "ωB97M-V": [7.8, 10.5, 12.1], "spread": [4.2, null, null]}}}, "fastest_reaction_by_r²SCAN+rVV10_at_400_C": {"equation": "O–H* + SiMe₂(NMe₂)₂ → O–SiMe₂(NMe₂)* + HNMe₂", "sort": "exchange of its NMe₂ with the face's O–H", "lengths_at_its_top_Å": {"O–H, parting": 1.02, "H–N, forming": 1.61, "Si–O, forming": 2.42}, "reaction_energy_with_the_by_product_in_the_gas_eV": {"r²SCAN+rVV10": -1.39, "rev-vdW-DF2": -1.27, "optB88-vdW": -1.4, "HSE06-D3(BJ)": -1.47, "ωB97M-V": -1.35, "spread": "0.20 eV (14%)"}, "desorption_barrier_of_the_by_product_eV": {"r²SCAN+rVV10": 0.76, "rev-vdW-DF2": 0.74, "optB88-vdW": 0.87, "HSE06-D3(BJ)": 0.85, "ωB97M-V": 0.75, "spread": "0.13 eV (17%)"}, "vibrations": "calculated", "log10_prefactor_per_second_at_400_C": 10.9}, "other_reactions": [{"equation": "SiMe₂(NMe₂)₂ → SiMe₂(NMe₂)* + NMe₂*", "doubts": ["Some of these results are doubtful; see the notes after them."], "r²SCAN+rVV10": {"reaction_energy_eV": -0.83}, "notes_on_the_results": {"doubts": ["At 400 °C its product mostly falls back.", "Its reaction energy is that of a lower form of the product, to which no way was calculated."]}}]}}, "inhibitor_layers": {"oxidised W": {"form": "a layer of SiC₄H₁₃N from SiMe₂(NMe₂)₂, held by Si–O bonds, in place of some of the face's H (SiMe₂(NMe₂)₂ + 2 H* → SiC₄H₁₃N* + C₂H₇N)", "doubts": ["Some of these results are doubtful; see the notes after them."], "molecules_in_the_cell": 3, "molecules_per_nm2": 2.0, "height_Å": 3.1, "bonds_to_the_face": {"Si–O": {"for_each_molecule": 1.0, "mean_Å": 1.6}}, "hydrogen_bonds": {"its N–H to the face's O": {"for_each_molecule": 1.0, "mean_Å": 1.87}}, "share_of_the_face_hidden_from_above": 0.79, "widest_opening_from_above_Å": 2.8, "widest_opening_with_one_missing_Å": 6.4, "energy_of_adding_the_first_eV": {"r²SCAN+rVV10": -1.74, "rev-vdW-DF2": -1.69, "optB88-vdW": -1.92, "HSE06-D3(BJ)": -1.88, "ωB97M-V": -1.75, "spread": "0.23 eV (13%)"}, "notes_on_the_results": {"doubts": ["A lone molecule's first product reacted further as DFT relaxed it, and the layer is of what it became. In a crowded layer that might not happen.", "D3's coefficients for W switch near these structures, by a step of about 0.13 eV for each such atom, so HSE06-D3(BJ)'s values are less sure."]}}, "HfO₂": {"form": "a layer of SiC₄H₁₂N from SiMe₂(NMe₂)₂, held by Si–O bonds, in place of some of the face's H (SiMe₂(NMe₂)₂ + H* → SiC₄H₁₂N* + C₂H₇N)", "molecules_in_the_cell": 2, "molecules_per_nm2": 1.7, "height_Å": 3.8, "bonds_to_the_face": {"Si–O": {"for_each_molecule": 1.0, "mean_Å": 1.63}}, "hydrogen_bonds": {"the face's O–H to its N": {"for_each_molecule": 1.0, "mean_Å": 1.73}}, "share_of_the_face_hidden_from_above": 0.65, "widest_opening_from_above_Å": 3.9, "widest_opening_with_one_missing_Å": 8.4, "face's_protons_left_in_the_cell": {"O–H": 6}, "energy_of_adding_the_first_eV": {"r²SCAN+rVV10": -1.39, "rev-vdW-DF2": -1.26, "optB88-vdW": -1.4, "HSE06-D3(BJ)": -1.47, "ωB97M-V": -1.35, "spread": "0.21 eV (15%)"}, "loss_by_heat": {"equation": "C₄H₁₂NOSi* + H* → C₄H₁₃NOSi", "note": "In r²SCAN+rVV10 its top is crossed far faster than this, and the rate is set by the escape of what leaves.", "reaction_energy_with_the_by_product_adsorbed_eV": {"r²SCAN+rVV10": 0.96, "rev-vdW-DF2": 1.02, "optB88-vdW": 0.99, "HSE06-D3(BJ)": 0.99, "ωB97M-V": 0.86, "spread": "0.16 eV (17%)"}, "reaction_energy_with_the_by_product_in_the_gas_eV": {"r²SCAN+rVV10": 2.64, "rev-vdW-DF2": 2.44, "optB88-vdW": 2.71, "HSE06-D3(BJ)": 2.67, "ωB97M-V": 2.68, "spread": "0.27 eV (10%)"}, "vibrations": "calculated", "log10_rate_per_molecule_per_second": {"r²SCAN+rVV10": [-5.6, -0.2, 3.3], "rev-vdW-DF2": [-3.6, 1.4, 4.4], "optB88-vdW": [-6.2, -0.6, 2.9], "HSE06-D3(BJ)": [-5.9, -0.3, 3.1], "ωB97M-V": [-6.0, -0.4, 3.1], "spread": [2.6, 2.0, 1.5]}}, "loss_by_H₂": {"equation": "C₄H₁₂NOSi* + H₂ → C₄H₁₃NOSi + H*", "reaction_energy_with_the_by_product_in_the_gas_eV": {"r²SCAN+rVV10": 2.49, "rev-vdW-DF2": 2.38, "optB88-vdW": 2.64, "HSE06-D3(BJ)": 2.46, "ωB97M-V": 2.4, "spread": "0.26 eV (10%)"}, "vibrations": "calculated", "log10_rate_per_molecule_per_second": {"r²SCAN+rVV10": [-14.7, -9.4, -6.4], "rev-vdW-DF2": [-13.7, -8.7, -6.2], "optB88-vdW": [-16.2, -10.5, -7.0], "HSE06-D3(BJ)": [-14.4, -9.1, -6.0], "ωB97M-V": [-13.8, -8.9, -6.4], "spread": [2.5, 1.8, 1.0]}}}}, "precursor_on_a_full_layer": {"oxidised W": {"cell": "1.46 nm², with 156 atoms in the slab and its layer, 1×1 k-points and a cutoff of 540 eV", "doubts": ["Some of these results are doubtful; see the notes after them."], "not_searched": ["The layer leaves no site for exchange of its Cl with the face's O–H.", "The clean face's reaction MoO₂Cl₂ → MoO₂Cl* + Cl* wasn't searched here.", "The clean face's reaction O–H* + MoO₂Cl₂ → O–MoOCl₂(OH)* wasn't searched here."], "whole_molecule": {"held_by": "bonding of its Mo to the face's O", "shortest_distances_Å": {"its Mo to the face's O": 2.13}, "height_of_its_Mo_above_the_undisturbed_layer's_highest_heavy_atom_Å": 0.3, "bader_charge_of_the_bound_molecule_e": -0.16, "binding_energy_eV": {"r²SCAN+rVV10": -0.88, "rev-vdW-DF2": -0.72, "optB88-vdW": -0.93, "HSE06-D3(BJ)": -0.91, "ωB97M-V": -0.92, "spread": "0.21 eV (24%)"}, "vibrations": "estimated", "desorption": {"log10_prefactor_per_second_at_400_C": 17.7, "log10_rate_constant_per_second": {"r²SCAN+rVV10": [9.6, 11.4, 12.6], "rev-vdW-DF2": [11.1, 12.6, "at once"], "optB88-vdW": [9.1, 11.0, 12.2], "HSE06-D3(BJ)": [9.3, 11.2, 12.4], "ωB97M-V": [9.2, 11.1, 12.3], "spread": [2.0, 1.6, null]}}}, "notes_on_the_results": {"doubts": ["D3's coefficients for W switch near these structures, by a step of about 0.13 eV for each such atom, so HSE06-D3(BJ)'s values are less sure."]}}, "HfO₂": {"note": "These take the layer as given, though r²SCAN+rVV10 doesn't show it to stay at 550 °C.", "doubts": ["Some of these results are doubtful; see the notes after them."], "not_searched": ["The clean face's reaction O–H* + MoO₂Cl₂ → O–MoOCl₂(OH)* wasn't searched here."], "whole_molecule": {"held_by": "bonding of its Mo to the face's O, bonding of its O to the face's Hf and bonding of its Cl to the face's Hf", "shortest_distances_Å": {"its Mo to the face's O": 2.05, "its O to the face's Hf": 2.22}, "height_of_its_Mo_above_the_undisturbed_layer's_highest_heavy_atom_Å": -3.1, "bader_charge_of_the_bound_molecule_e": -0.25, "binding_energy_eV": {"r²SCAN+rVV10": -1.68, "rev-vdW-DF2": -1.36, "optB88-vdW": -1.65, "HSE06-D3(BJ)": -1.73, "spread": "0.37 eV (22%)"}, "vibrations": "estimated", "desorption": {"log10_prefactor_per_second_at_400_C": 18.8, "log10_rate_constant_per_second": {"r²SCAN+rVV10": [2.7, 6.3, 8.6], "rev-vdW-DF2": [5.8, 8.7, 10.6], "optB88-vdW": [3.0, 6.6, 8.8], "HSE06-D3(BJ)": [2.2, 6.0, 8.3], "spread": [3.6, 2.7, 2.3]}}}, "other_reactions": [{"equation": "MoO₂Cl₂ → MoO₂Cl* + Cl*", "doubts": ["Some of these results are doubtful; see the notes after them."], "notes_on_the_results": {"doubts": ["Its top is a constrained structure, and no saddle.", "At 400 °C its product mostly falls back.", "No top was located before its product, and none is given. A constrained structure beyond that product stands in for one in its rates, which would be about the same without it.", "Other bonds changed too, or an inhibitor was pushed up, and the energies include that."]}}, {"equation": "O–[C₄H₁₂NSi]* + MoO₂Cl₂ → O–MoOCl₂(O[C₄H₁₂NSi])*, where the inhibitor's group is in square brackets", "doubts": ["Some of these results are doubtful; see the notes after them."], "notes_on_the_results": {"doubts": ["Its saddle wasn't followed down to the reactants and the products."]}}], "notes_on_the_results": {"doubts": ["Other bonds changed too, or an inhibitor was pushed up, and the energies include that.", "D3's coefficients for Mo switch near these structures, by a step of about 0.13 eV for each such atom, so HSE06-D3(BJ)'s values are less sure."]}}}, "precursor_on_a_layer_with_one_molecule_missing": {"oxidised W": {"cell": "1.46 nm², with 139 atoms in the slab and its layer, 1×1 k-points and a cutoff of 540 eV", "doubts": ["Some of these results are doubtful; see the notes after them."], "not_searched": ["The clean face's reaction MoO₂Cl₂ → MoO₂Cl* + Cl* wasn't searched here.", "The clean face's reaction O–H* + MoO₂Cl₂ → O–MoOCl₂(OH)* wasn't searched here."], "whole_molecule": {"held_by": "bonding of its Mo to the face's O, bonding of its O to the face's W and hydrogen bonding of its Cl to the face's H", "shortest_distances_Å": {"its Cl to the face's H": 1.99, "its O to the face's W": 2.16, "its Mo to the face's O": 1.84}, "height_of_its_Mo_above_the_undisturbed_layer's_highest_heavy_atom_Å": -1.4, "bader_charge_of_the_bound_molecule_e": -0.33, "binding_energy_eV": {"r²SCAN+rVV10": -1.43, "rev-vdW-DF2": -1.14, "optB88-vdW": -1.36, "HSE06-D3(BJ)": -1.45, "ωB97M-V": -1.21, "spread": "0.31 eV (22%)"}, "vibrations": "estimated", "desorption": {"log10_prefactor_per_second_at_400_C": 17.9, "log10_rate_constant_per_second": {"r²SCAN+rVV10": [4.4, 7.5, 9.3], "rev-vdW-DF2": [7.2, 9.6, 11.1], "optB88-vdW": [5.2, 8.0, 9.8], "HSE06-D3(BJ)": [4.2, 7.3, 9.2], "ωB97M-V": [6.6, 9.1, 10.7], "spread": [3.0, 2.3, 1.9]}}}, "other_reactions": [{"equation": "O–[C₄H₁₃NSi]* + MoO₂Cl₂ → O–MoOCl₂(O[C₄H₁₃NSi])*, where the inhibitor's group is in square brackets", "notes_on_the_results": {"doubts": ["At 400 °C its product mostly falls back."]}}], "notes_on_the_results": {"doubts": ["D3's coefficients for W switch near these structures, by a step of about 0.13 eV for each such atom, so HSE06-D3(BJ)'s values are less sure."]}}, "HfO₂": {"note": "These take the layer as given, though r²SCAN+rVV10 doesn't show it to stay at 550 °C.", "doubts": ["Some of these results are doubtful; see the notes after them."], "not_searched": ["The clean face's reaction O–H* + MoO₂Cl₂ → O–MoOCl₂(OH)* wasn't searched here."], "whole_molecule": {"held_by": "bonding of its Mo to the face's O, bonding of its O to the face's Hf and bonding of its Cl to the face's Hf", "shortest_distances_Å": {"its Mo to the face's O": 2.06, "its O to the face's Hf": 2.21}, "height_of_its_Mo_above_the_undisturbed_layer's_highest_heavy_atom_Å": -3.0, "bader_charge_of_the_bound_molecule_e": -0.25, "binding_energy_eV": {"r²SCAN+rVV10": -1.54, "rev-vdW-DF2": -1.25, "optB88-vdW": -1.5, "HSE06-D3(BJ)": -1.58, "spread": "0.33 eV (21%)"}, "vibrations": "estimated", "desorption": {"log10_prefactor_per_second_at_400_C": 18.8, "log10_rate_constant_per_second": {"r²SCAN+rVV10": [4.1, 7.4, 9.5], "rev-vdW-DF2": [6.8, 9.5, 11.2], "optB88-vdW": [4.4, 7.7, 9.7], "HSE06-D3(BJ)": [3.7, 7.1, 9.2], "spread": [3.1, 2.4, 2.0]}}}, "other_reactions": [{"equation": "MoO₂Cl₂ → MoO₂Cl* + Cl*", "doubts": ["Some of these results are doubtful; see the notes after them."], "notes_on_the_results": {"doubts": ["Its top is a constrained structure, and no saddle.", "At 400 °C its product mostly falls back.", "No top was located before its product, and none is given. A constrained structure beyond that product stands in for one in its rates, which would be about the same without it."]}}, {"equation": "O–[C₄H₁₂NSi]* + MoO₂Cl₂ → O–MoO₂Cl* + [C₄H₁₂NSi]Cl, where the inhibitor's group is in square brackets", "r²SCAN+rVV10": {"reaction_energy_with_the_by_product_in_the_gas_eV": 0.17}}], "notes_on_the_results": {"doubts": ["Other bonds changed too, or an inhibitor was pushed up, and the energies include that.", "D3's coefficients for Mo switch near these structures, by a step of about 0.12 eV for each such atom, so HSE06-D3(BJ)'s values are less sure."]}}}, "comparison": {"about": "These are calculated steps on ideal slabs, and no forecast of whether or where a film grows, even where the methods agree. A rule that we built on such steps called 22 of 50 published cases of selective deposition rightly (44%), where always saying “no selectivity” gets 25. What follows comes from the same states as the rates above. The precursor's uptake is how often an empty site gains it for at least a second. Where the bound molecule stays that long, every collision is assumed to count, less any that a calculated saddle before that state turns back. Otherwise it's the collisions times the chance of its likeliest reaction that leaves its central atom there. It has a range where a product can fall back or carry that atom off, or where the whole molecule, if it ignored its neighbours, would fill most sites but leaves within a second, as the further step that uses that state up takes a second or no time. Where r²SCAN+rVV10 has a by-product leave within that second, its calculated exit is the further step, and gives no range. By our own criterion the inhibitor stays where a lone molecule takes the layer's form within 100 s at 100 Pa, and then can't return to the gas within a second. A form that loses an H to a metal, or an acidic one to a bare metallic nitride's N or a metal's adsorbed O (whose hop to the metal is assumed), stays instead unless it's over 0.2 eV uphill in free energy, with that H adsorbed or gone as H₂ at 0.1 Pa, and always where we lack the H's energy. The layer is then taken to be complete, unless heat removes one of its molecules, or takes one over the top of a scission on a metal (other than a β hydrogen's), within a second, which may only thin it, and the precursor then has no rate. Nor has it where a form that wouldn't last crosses such a top, or loses one of two fragments other than H, sooner than it returns to the gas. Otherwise, where no form stays the surface is taken to be clean, though a few molecules may still break there, and where only another form does, whose layer wasn't calculated, the precursor has no rate. A layer is full by our own cut-off on what a further molecule gains, and a missing molecule's site is as it was before the inhibitor came. Further bonds, cross-links and reactions of a molecule's leftover ligands are left out, and only a few sorts of loss were searched. A form that has given off a by-product is assumed not to return, though on a hydroxylated oxide it might, by taking a neighbouring OH's proton.", "the_inhibitor's_fate": {"oxidised W": {"note": "These leave out its decomposition, which has no calculated rate.", "r²SCAN+rVV10": ["stays", "stays", "stays"], "rev-vdW-DF2": ["stays", "stays", "stays"], "optB88-vdW": ["stays", "stays", "stays"], "HSE06-D3(BJ)": ["stays", "stays", "stays"]}, "HfO₂": {"r²SCAN+rVV10": ["stays", "stays", "thins or decomposes"], "rev-vdW-DF2": ["stays", "thins or decomposes", "thins or decomposes"], "optB88-vdW": ["stays", "stays", "thins or decomposes"], "HSE06-D3(BJ)": ["stays", "stays", "thins or decomposes"], "ωB97M-V": ["stays", "stays", "thins or decomposes"]}}, "log10_of_the_precursor's_uptake_on_oxidised W_over_that_on_HfO₂": {"without the inhibitor": {"r²SCAN+rVV10": ["-2.3 to -0.5", "-2.8 to -1.4", "-3.1 to -1.9"], "rev-vdW-DF2": ["-4.0 to -1.7", "-4.2 to -2.3", "-4.1 to -2.6"], "optB88-vdW": ["-2.4 to -0.6", "-2.9 to -1.4", "-3.2 to -1.9"], "HSE06-D3(BJ)": ["-1.9 to -0.1", "-2.6 to -0.7", "-2.9 to -1.3"], "ωB97M-V": ["-3.1 to -1.9", -3.4, -3.6], "spread": [2.1, 2.7, 2.3]}}, "at_400_C": {"the inhibitor": "By r²SCAN+rVV10, on oxidised W the inhibitor stays, and on HfO₂ it stays. On oxidised W the layer is of what a lone molecule went on to become (SiMe₂(NMe₂)₂ + 2 H* → SiC₄H₁₃N* + C₂H₇N) after exchange of its NMe₂ with the face's O–H, which might not happen in a crowd. On oxidised W each of its molecules keeps a reactive group on its Si, whose further reactions are left out. On oxidised W no rate is given for the layer's loss by heat or H₂. On HfO₂ heat removes a better-held molecule of the layer in about 10^0 s (C₄H₁₂NOSi* + H* → C₄H₁₃NOSi, +2.6 eV). What that leaves can differ from the calculated gap. On HfO₂ one more molecule would still lower the free energy, by about 0.7 eV, so a real layer may be denser, and may block better. On HfO₂ each of its molecules keeps a reactive group on its Si, whose further reactions are left out. By rev-vdW-DF2, on HfO₂ it thins or decomposes.", "without the inhibitor": "By r²SCAN+rVV10, on oxidised W the precursor is taken up by reacting (O–H* + MoO₂Cl₂ → O–MoO₂Cl* + HCl), at about 10^1 s⁻¹, or at about 10^3 s⁻¹ if the product of another path (O–H* + MoO₂Cl₂ → O–MoOCl₂(OH)*), which can fall back, is used up at once. On oxidised W that reaction may have an easier way than the one that is given, so the rate may be too low. On HfO₂ the precursor is taken up by reacting (O–H* + MoO₂Cl₂ → O–MoO₂Cl* + HCl), at very roughly 10^4 s⁻¹. On HfO₂ the top is approximate, so the rate is rough. Its calculated uptake is at least tenfold faster on HfO₂ by r²SCAN+rVV10, rev-vdW-DF2, optB88-vdW and ωB97M-V, but left undecided between the two by HSE06-D3(BJ). It's over 1 s⁻¹ on both by r²SCAN+rVV10, optB88-vdW, HSE06-D3(BJ) and ωB97M-V."}}}